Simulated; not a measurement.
{"formula": "AgCrBr4", "space_group": "P2/m", "property": "relaxed structure and formation energy", "method": {"name": "r²SCAN+U+rVV10 (U = 1 eV on Cr)", "program": "dft", "known_error": "On oxides and halides with a U in our tests, it missed measured formation enthalpies by 0.03 eV per atom and volumes by 2% on average. Its competing phases and elements may have used any of our builds. Put on one zero, their energies agreed within 0.13 meV per atom in nine of ten, but about one magnetic run in fifty ended in another state."}, "notes": ["A learned potential took the relaxation's first steps, and DFT finished it. No distortion of lower symmetry was looked for, except any that an order of spins or orbitals brings, so the crystal may be unstable against one.", "The hull is built from a list of measured and predicted phases of these elements, in the same method. Most of those were relaxed by a learned potential and then loosely by DFT, which in a few left the potential's cell as it was.", "The energies of the metals with a U, and of O₂, F₂ and Cl₂, each have a shift that is fitted to measured formation enthalpies.", "A label such as Br1 counts that element's sites, in the structure's order.", "The formation energy is relative to fcc Ag, Cr's fitted energy and solid Br₂.", "Our list of phases has no other structure of this formula, so none was compared.", "Its gap is called direct or indirect in the zone of the magnetic cell, which is twice as large as the crystal's primitive cell and folds its bands.", "In our tests on five chlorides and bromides, the gap in r²SCAN with a U was up to 1.5 eV too narrow.", "r²SCAN+U+rVV10 can choose the wrong magnetic order, or give one to a crystal that really has none."], "caution": "Some of these results are doubtful; see the notes after them.", "structure": {"cell": {"a": 6.026, "b": 3.729, "c": 7.035, "beta": 89.09}, "sites": [["Ag", "1a", 0, 0, 0], ["Cr", "1f", 0, 0.5, 0.5], ["Br", "2m", 0.238, 0, 0.6364], ["Br", "2n", 0.2468, 0.5, 0.2079]], "relaxed_in": "r²SCAN+U+rVV10 (U = 1 eV on Cr)", "before_relaxation": {"source": "a calculated one from the Alexandria database", "space_group": "P2/m", "cell": {"a": 6.527, "b": 3.776, "c": 7.353, "beta": 93.13}, "sites": [["Ag", "1a", 0, 0, 0], ["Cr", "1f", 0, 0.5, 0.5], ["Br", "2m", 0.2262, 0, 0.6331], ["Br", "2n", 0.2099, 0.5, 0.2226]]}}, "values": {"formation_energy_eV_per_atom": -0.756, "energy_above_hull_meV_per_atom": 54, "band_gap_eV": 0.7, "gap_is_direct": false, "least_direct_gap_eV": 0.99, "density_g_per_cm3": 5.04, "volume_Å3_per_atom": 26.34, "magnetic_order": "antiferromagnetic", "kind_of_order_is_decided_in_this_method": false, "net_moment_μB_per_formula_unit": 0.0, "dimensions_of_bonding": 2, "is_polar": false, "nearest_neighbours_Å": {"Cr–Br": 2.52, "Ag–Br": 2.81}, "neighbours": {"Ag": "6 Br (4 at 2.81 and 2 at 2.91 Å) [AgBr₆ octahedron, angles 78 to 102°]", "Cr": "6 Br (2 at 2.52 and 4 at 2.55 Å) [CrBr₆ octahedron, angles 86 to 94°]", "Br1": "2 Cr at 2.55 Å (94° apart) and 1 Ag at 2.91 Å", "Br2": "1 Cr at 2.52 Å and 2 Ag at 2.81 Å"}, "shortest_distances_of_other_pairs_Å": {"Ag–Ag": 3.73, "Cr–Cr": 3.73, "Ag–Cr": 3.98}, "lowest_mixture_of_other_formulas": [{"formula": "CrBr3", "space_group": "R-3", "share_of_atoms": 0.667, "formation_energy_eV_per_atom": -0.996, "structure_is_from": "the Materials Project"}, {"formula": "AgBr", "space_group": "Fm-3m", "share_of_atoms": 0.333, "formation_energy_eV_per_atom": -0.436, "structure_is_from": "the Materials Project"}], "energy_above_that_mixture_meV_per_atom": 54}, "notes_on_the_results": {"notes": ["Through its 6 Br, Ag shares edges with 2 Ag and 4 Cr. Through its 6 Br, Cr shares edges with 4 Ag and 2 Cr.", "The strongest bonds, judged by their lengths, form layers, and the shortest contact between those is Br–Br at 3.67 Å.", "The magnetic order is undecided, since the lowest states are too close to rank with confidence.", "The gap depends on the order: in r²SCAN+U+rVV10 and on the same k-points, another state, with a net moment of 3.0 μB per formula unit, has a gap that is 0.09 eV narrower.", "Occupations of the d shells' natural orbitals, out of 1 for each spin, with U = 1 eV on Cr: Cr, majority 0.99 × 3, 0.45, 0.42 and minority 0.25, 0.24, 0.08, 0.07, 0.05."]}, "run_times": {"relaxation_and_ground_state": ["The learned potential PET-OMat, first guess at the structure, which DFT may not use (6 atoms): 8 s on 4 vCPUs (AMD EPYC).", "r²SCAN+U+rVV10 single point, 17 runs: from 11 s (6 atoms, 54 k-points, spin-polarised) to 28 s (12 atoms, 40 k-points, spin-polarised, light settings) on 4 vCPUs (Intel Xeon), summing to 5.0 min.", "r²SCAN+U+rVV10 single point, 8 runs (spin-polarised): from 6 s (12 atoms, 48 k-points, light settings) to 19 s (24 atoms, 24 k-points, light settings) on 16 vCPUs (Intel Xeon), summing to 82 s.", "r²SCAN+U+rVV10 relaxation, 5 runs (spin-polarised): from 9 s (6 atoms, 120 k-points, 2 steps) to 28 s (12 atoms, 120 k-points, 2 steps) on 16 vCPUs (Intel Xeon), summing to 90 s.", "r²SCAN+U+rVV10 single point with band energies, 3 runs (12 atoms, 120 k-points, spin-polarised): from 18 s (bands at 30 k-points) to 44 s (bands at 66 k-points) on 16 vCPUs (Intel Xeon), summing to 1.8 min.", "Together these used 95 vCPU-minutes."]}}